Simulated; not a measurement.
{"formula": "Sr2NiWO6", "space_group": "C2/m", "property": "effective masses", "method": {"name": "r²SCAN+U without spin–orbit coupling or phonons, as the bare bands' conductivity masses, averaged over each edge's carriers at 300 K", "program": "The DFT code and BoltzTraP2 26.3.1"}, "notes": ["A carrier's mass is the harmonic mean over directions.", "The distance to the next band is the least at one k-point, among the states within 0.1 eV of the edge.", "Spin–orbit coupling on its heavy atoms can change the masses markedly.", "The moments are held in their order, which a real crystal may have lost at 300 K. Another order, even of nearly the same energy, can halve or double a heavy mass.", "These masses can depend strongly on the U, and with the same U two codes differed by a quarter in one of our tests. Real carriers in such a crystal may hop as small polarons, which are left out.", "The remaining notes are on the crystal's structure and ground state.", "In our tests on oxides of divalent Mn or Ni, the gap in r²SCAN with a U was mostly too narrow, by up to 1.8 eV.", "r²SCAN+U can choose the wrong magnetic order, or give one to a crystal that really has none."], "caution": "Some of these results are doubtful; see the notes after them.", "structure": {"cell": {"a": 9.658, "b": 5.571, "c": 5.615, "beta": 125.49}, "sites": [["Sr", "4i", 0.2506, 0, 0.7481], ["Ni", "2a", 0, 0, 0], ["W", "2d", 0, 0.5, 0.5], ["O", "4i", 0.2592, 0, 0.2081], ["O", "8j", 0.0267, 0.258, 0.2868]], "relaxed_in": "r²SCAN+U (U = 2.4 eV on Ni and 3 eV on W)", "starting_structure": "a calculated one from the Alexandria database"}, "values": {"electron_mass_mₑ": 3.1, "electron_masses_by_direction_mₑ": {"at 19° from the normal to the ab plane": 2.8, "along b": 3.2, "at 19° from a": 3.5}, "electron_density_of_states_mass_mₑ": 6.1, "effective_density_of_conduction_states_at_300_K_per_cm3": 3.8e+20, "distance_to_the_next_conduction_band_of_its_spin_eV": 0.05, "hole_mass_mₑ": 3.6, "hole_masses_by_direction_mₑ": {"at 18° from a": 2.0, "along b": 5.7, "at 18° from the normal to the ab plane": 6.3}, "hole_density_of_states_mass_mₑ": 4.9, "effective_density_of_valence_states_at_300_K_per_cm3": 2.7e+20, "distance_to_the_next_valence_band_of_its_spin_eV": 0.01}, "ground_state": {"method": "r²SCAN+U", "program": "dft", "energy_above_hull_meV_per_atom": 0, "magnetic_order": "antiferromagnetic"}, "notes_on_the_results": {"notes": ["The magnetic cell is twice as large as the crystal's primitive cell. That folds the bands, so the next band can be the same one, brought from another wavevector."], "on_the_method": {"known_error": "We have no test on magnets or on bands as narrow as its electrons' and holes', whose masses depend strongly on the functional and the U, and whose real carriers often hop as small polarons."}}, "run_times": {"this_property": ["r²SCAN+U single point with band energies, 5 runs (20 atoms, 192 k-points, spin-polarised): from 32 s (bands at 69 k-points) to 65 s (bands at 320 k-points) on 16 vCPUs (AMD EPYC), summing to 4.6 min.", "BoltzTraP2, band interpolation and Boltzmann transport (20 atoms, 24 bands, 577 irreducible k-points): 14 s on 4 vCPUs (Intel Xeon).", "Together these used 75 vCPU-minutes."]}}